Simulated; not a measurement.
{"formula": "MnAu8In2", "space_group": "Immm", "property": "electric field gradients and quadrupole couplings", "method": {"name": "r²SCAN", "program": "dft", "known_error": "In our tests on 74 crystals, none a known magnet or with a U, 83 quadrupole couplings lay typically 10% from the measured ones, but small ones can be far off, and in four salts with nearly degenerate d orbitals Fe's Mössbauer splittings were mostly 1.6 to 3 times too large."}, "notes": ["The gradients are for atoms at rest. Vzz is the tensor's principal value of largest size. A coupling is the size of eQVzz/h, for the isotope's tabulated quadrupole moment Q (Stone, IAEA, INDC(NDS)-0833, 2021). A site's number counts its element's sites in the structure's order. The gradients are calculated with harder PAW data than usual, which can change the gradients at elements other than Au by about a tenth.", "Spin–orbit coupling is left out, which can move the gradients at and beside Au and In. In our tests it moved some heavy elements' by next to nothing, and Bi's in Bi₂Se₃ by over half.", "The gradients are those of the magnetic state, whose order, uneven filling of the orbitals or slight distortion can give a site a gradient or an asymmetry that the structure's symmetry forbids. Where it makes a site's atoms differ, the largest is given. An NQR line leaves out the hyperfine field of that order, which would split it.", "The remaining notes are on the crystal's structure and ground state.", "r²SCAN can give a metal moments that are too large, or that the real one lacks, and can choose the wrong order."], "caution": "Some of these results are doubtful; see the notes after them.", "structure": {"cell": {"a": 4.022, "b": 8.47, "c": 12.135}, "sites": [["Mn", "2a", 0, 0, 0], ["Au", "4h", 0, 0.2647, 0.5], ["Au", "4j", 0.5, 0, 0.1729], ["Au", "8l", 0, 0.2521, 0.1626], ["In", "4i", 0, 0, 0.3576]], "relaxed_in": "r²SCAN", "starting_structure": "a calculated one from the Alexandria database"}, "values": {"sites": {"Mn": {"Vzz_1e21_V_per_m2": 1.23, "asymmetry": 0.85, "isotope": "55Mn", "quadrupole_coupling_size_MHz": 9.81, "highest_NQR_line_MHz": 2.66}, "In": {"Vzz_1e21_V_per_m2": -6.31, "asymmetry": 0.12, "isotope": "115In", "quadrupole_coupling_size_MHz": 118, "highest_NQR_line_MHz": 19.6}}}, "ground_state": {"method": "r²SCAN", "program": "dft", "energy_above_hull_meV_per_atom": 16, "magnetic_order": "ferromagnetic", "kind_of_order_is_decided_in_this_method": false}, "notes_on_the_results": {"notes": ["At Au1, a coarser mesh of k-points changes the gradient by 6%.", "By Löwdin's projections, Au1's d orbitals hold 9.70 electrons, and dxy + dx²−y² − (dxz + dyz)/2 − dz² is +0.01, with z along the axis of Vzz; Au2's d orbitals hold 9.74 electrons, and dxy + dx²−y² − (dxz + dyz)/2 − dz² is 0.00, with z along the axis of Vzz; Au3's d orbitals hold 9.73 electrons, and dxy + dx²−y² − (dxz + dyz)/2 − dz² is −0.01, with z along the axis of Vzz. These counts move charge from anions to cations, so they compare only between sites with like neighbours, and to about 0.03 electron. A positive imbalance makes Vzz more positive, but uneven p orbitals, which aren't counted, often outweigh it.", "At Mn and In, a coarser mesh of k-points may change the gradient by up to a quarter, or by 0.04 × 10²¹ V/m² where it is small.", "Where the asymmetry is near 1, Vzz's sign and axis say little.", "The remaining notes are on the crystal's structure and ground state.", "The crystal's relaxation moved far from the starting structure.", "The magnetic order is undecided, since the lowest states are too close to rank with confidence."]}, "run_times": {"this_property": ["r²SCAN single point with electric field gradients, 2 runs (11 atoms, spin-polarised, 800 eV cutoff): 3.2 min (384 k-points) and 4.3 min (1,080 k-points) on 16 vCPUs (Intel Xeon).", "r²SCAN single point (11 atoms, 432 k-points, spin-polarised): 53 s on 16 vCPUs (Intel Xeon).", "Together these used 2.2 vCPU-hours."]}}